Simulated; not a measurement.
{"property": "adsorption energy", "adsorbate": "Zr(NMe2)4", "adsorbate_name": "tetrakis(dimethylamido)zirconium", "adsorbate_formula": "C8H24N4Zr", "surface": "bare NiSi(010), in the setting Pnma, whose b is the shortest axis", "series": ["Adsorption of compounds of Zr on bare NiSi(010), in the setting Pnma, whose b is the shortest axis, changing the ligands", "Adsorption of the compounds M(NMe2)4 on bare NiSi(010), in the setting Pnma, whose b is the shortest axis, changing the central atom M", "Adsorption of Zr(NMe2)4 on bare silicides and aluminides, changing the compound"], "definition": "The energy of the slab with one adsorbate, less those of the relaxed clean slab and the free adsorbate, so that a negative one means binding. It has no zero-point, thermal or spin–orbit term.", "method": "Plane-wave PAW DFT, with a dipole correction and Gaussian smearing of 0.2 eV, extrapolated to none. r²SCAN+rVV10 relaxed the slabs at a cutoff of 570 eV with a shifted 2×2 mesh. rev-vdW-DF2 and vdW-DF2 each relaxed the lowest structure and its references again, with no search of its own (so a looser form may be lower in it) and with the slab scaled to its own lattice, at 510 eV (570 for vdW-DF2). The free adsorbate is in a box, at Γ with 0.01 eV of smearing, relaxed from a conformer that the learned potential OrbMol chose. The DFT code's cutoffs are the middle of a smooth edge, and its single points have its search for lower electronic states. The slab's runs have no spin.", "slab": "The slab was cut from the bulk crystal, with 5 atomic layers. The lowest 2 are held at the bulk's places. Its pattern was then repeated in a wider cell. Its cell has 80 Ni and 80 Si, and one adsorbate on one side, which is 0.44 per nm².", "search": "The learned potential PET-MAD with D3 and another learned potential proposed poses from 240 starts and 48 further moves. DFT took a few steps in 10 trials, and went on to relax 3. The search was for the whole molecule, and didn't look for its reactions, whose products may lie much lower. Starts were put in contact, so a barrier may lie between the gas and a structure here.", "known_errors": "This sort of face wasn't checked against measurements. On others r²SCAN+rVV10 mostly bound small adsorbates too strongly, with mean errors of 23% for atoms, radicals and CO on bare metals, 31% for other molecules there and 41% on bare conducting compounds. Against the RPA on its own structures, on Cu, Ru, Mo and TiN, r²SCAN+rVV10 bound molecules more strongly by 0.42 eV on average (44%, in 38 cases), and atoms and radicals by 0.45 eV (12%, in 17). rev-vdW-DF2 did so by 21% and 13%. In 70 random cases, two searches that were at least as thorough as this one differed by over 0.05 eV in five (by up to 1.2 eV, or about 50%), and in a sixth only one of them found a minimum with the molecule whole. So a lower structure is missed in a few per cent or more. In 25 cases, 1.3 to 2 times the area moved the energy by 0.02 eV on average (1%), and 0.19 at most. On ten metallic faces two more held layers moved CO's and O's energies by 0.06 eV on average (2%), and by 0.13 at most.", "notes": ["This five-layer slab takes a (1×2) distortion of up to 0.5 Å, which is calculated and not a measured one, and an adsorbate can change it.", "The energies here count from a higher, metastable form."], "doubts": ["Some of these results are doubtful; see the notes after them."], "adsorption_energy_eV": {"r²SCAN+rVV10": -3.88, "rev-vdW-DF2": -3.33, "vdW-DF2": -1.98}, "agreement": "The 3 functionals agree on the sign. They span 1.90 eV, or 49% of r²SCAN+rVV10's value.", "in_r²SCAN+rVV10": {"geometry": {"about": "A bond here is a distance within 0.4 Å of the sum of two covalent radii, or 0.3 Å with H.", "binding": "Its Zr is bonded to 1 Ni and 1 Si of the surface; 2 of its N are each bonded to 1 Si of the surface.", "bonds_to_the_surface": {"adsorbate Zr (which had bonds to 4 N) to surface Ni": {"ang": [2.98], "bond_index_ICOBI": [0.19]}, "adsorbate N (which had bonds to 2 C and 1 Zr) to surface Si": {"ang": [1.84, 1.85], "bond_index_ICOBI": [0.7, 0.67]}, "adsorbate Zr (which had bonds to 4 N) to surface Si": {"ang": [3.01], "bond_index_ICOBI": [0.32]}}, "height_of_its_lowest_N_over_the_outermost_Ni_and_Si_ang": 1.93, "its_most_changed_bonds_free_and_adsorbed_ang": {"Zr–N": [[2.058, 2.442], [2.058, 2.429], [2.059, 2.068], [2.058, 2.058]], "C–N": [[1.443, 1.49], [1.448, 1.481], [1.448, 1.478], [1.443, 1.471]], "C–H": [[1.101, 1.089], [1.098, 1.089], [1.101, 1.092], [1.101, 1.092]]}, "largest_move_in_the_slab_but_for_H_ang": {"Si": 0.2}, "shortest_distance_to_its_periodic_images_ang": 8.4}, "parts_of_the_energy_eV": {"straining_the_slab": 0.25, "straining_the_adsorbate": 3.29, "joining_the_two_in_those_shapes": -7.42}, "rVV10's_term_within_the_whole_eV": -1.15, "bader_charges_e": {"net_on_the_adsorbate's_atoms": -0.35, "at_its_closest_bonds_before_and_after": {"surface Ni": [-0.53, -0.68], "adsorbate N (which had bonds to 2 C and 1 Zr)": [-1.26, -1.5], "adsorbate Zr (which had bonds to 4 N)": [2.36, 2.26], "surface Si": [0.27, 0.85]}}, "dipole_of_the_free_adsorbate_debye": 0.03, "work_function_clean_and_covered_eV": [4.8, 3.82], "d_band_centre_of_the_clean_site_from_the_fermi_level_eV": {"Ni": -1.97}, "other_relaxed_structures": [{"binding": "1 of its N is bonded to 1 Ni of the surface; 2 of its N are each bonded to 1 Si of the surface.", "closest_bonds": ["adsorbate N (which had bonds to 2 C and 1 Zr) to surface Ni, 1.99 Å", "adsorbate N (which had bonds to 2 C and 1 Zr) to surface Si, 1.89 Å"], "energy_from_the_same_zero_eV": -3.75}, {"binding": "Its Zr is bonded to 2 Ni of the surface; 2 of its N are each bonded to 1 Si of the surface. Within the slab 8 Ni–Si bonds opened.", "closest_bonds": ["adsorbate Zr (which had bonds to 4 N) to surface Ni, 2.65 Å", "adsorbate N (which had bonds to 2 C and 1 Zr) to surface Si, 1.84 Å"], "energy_from_the_same_zero_eV": -3.69}], "structure": {"about": "In Å, from the slab's nearest atom, with z along the outward normal.", "cell_ang": [[15.057, 0.0, 0.0], [-1.294, 15.001, 0.0], [0.0, 0.0, 31.0]], "adsorbate": ["Zr 1.28 1.96 2.02", "C 2.87 1.38 4.68", "N 2.45 0.94 3.37", "C 3.08 -0.34 3.08", "H 2.55 0.68 5.46", "H 3.97 1.44 4.74", "H 2.46 2.36 4.92", "H 4.17 -0.26 3.05", "H 2.76 -0.73 2.11", "H 2.82 -1.09 3.85", "C -0.60 4.15 3.45", "N 0.17 2.91 3.49", "C -0.13 2.25 4.75", "H -0.40 4.75 4.35", "H -0.37 4.75 2.58", "H -1.68 3.94 3.43", "H 0.30 1.25 4.80", "H -1.21 2.15 4.89", "H 0.25 2.83 5.60", "C 4.11 3.48 2.55", "N 2.89 3.76 1.73", "C 2.38 5.07 2.18", "H 3.85 3.55 3.60", "H 4.88 4.23 2.33", "H 4.50 2.49 2.33", "H 2.04 4.99 3.22", "H 3.16 5.83 2.11", "H 1.54 5.39 1.55", "C -0.19 -0.99 2.57", "N -0.43 0.23 1.77", "C -1.73 0.78 2.18", "H 0.74 -1.48 2.27", "H -0.14 -0.74 3.63", "H -1.01 -1.71 2.41", "H -1.73 0.98 3.25", "H -1.95 1.71 1.64", "H -2.53 0.06 1.96"], "nearest_atoms_of_the_slab": ["Si 0.00 0.00 0.00", "Si 3.42 3.74 -0.05", "Ni -0.18 5.89 -0.18", "Ni -3.59 2.19 -0.24", "Si -3.76 -0.01 -0.32", "Ni 2.21 0.29 -0.26", "Ni 5.67 3.99 -0.23", "Ni 1.07 -2.14 -0.32", "Si -0.24 3.64 0.03", "Ni 4.46 1.60 -0.34", "Si 3.18 7.47 -0.20", "Si 4.34 -0.71 -0.30", "Ni -1.19 -3.48 -0.21", "Si 1.47 6.40 -1.61", "Ni 1.58 4.13 -1.55", "Si -1.88 2.72 -1.60", "Ni -1.83 0.40 -1.53", "Ni -2.46 4.54 -0.24", "Ni 0.98 8.26 -0.29", "Si 3.40 -3.29 -0.22", "Ni 0.31 1.85 -1.46", "Ni 3.75 5.61 -1.48", "Si 2.59 2.02 -1.61", "Si 0.92 -4.47 -0.22"]}}, "as_the_other_functionals_relaxed_it": {"rev-vdW-DF2": {"lattice_longer_by_percent": 0.9, "bond_from_its_Zr_to_Ni_ang": 2.94}, "vdW-DF2": {"lattice_longer_by_percent": 4.0, "binding": "2 of its N are each bonded to 1 Si of the surface; its Zr is bonded to 1 Ni and 1 Si of the surface.", "bond_from_its_N_to_Si_ang": 1.91, "clean_slab's_largest_move_from_r²SCAN+rVV10's_scaled_one_ang": 0.5}}, "orbital_levels_from_the_vacuum_eV": {"about": "An empty level within 1.2 eV of the vacuum is left out.", "r²SCAN+rVV10": {"free_adsorbate": {"highest_filled": -4.71}}}, "notes_on_the_results": {"doubts": ["It counts as whole, but has 2 Zr–N bonds stretched by over 18%, and so has gone part of the way to a reaction."]}, "runs_below": "They are those on the slab with its adsorbate, and any that ran out of memory. The references' had like inputs, and are left out with their warnings. The first steps were stopped after six on purpose, which the DFT code can call a failure.", "run_times": ["run in the DFT code that needed more memory: 66 s on 8 vCPUs (AMD EPYC).", "relaxations with a learned potential, and not DFT (197 atoms): 66 s on one shared H100.", "search for poses with the learned potential PET-MAD-S 1.6.0 and D3 (197 atoms): 3,786 s on 16 vCPUs (AMD EPYC).", "r²SCAN+rVV10 first steps from several poses in the DFT code, 3 runs (197 atoms): 1,965 to 2,761 s each on 16 vCPUs (AMD EPYC, Intel Xeon).", "r²SCAN+rVV10 relaxation, 3 runs (197 atoms): 715 to 2,445 s each on 16 vCPUs (AMD EPYC, Intel Xeon).", "r²SCAN+rVV10 single point, 3 runs (197 atoms): 695 to 2,450 s each on 16 vCPUs (Intel Xeon).", "rev-vdW-DF2 relaxation (197 atoms): 1,664 s on 16 vCPUs (Intel Xeon).", "rev-vdW-DF2 single point (197 atoms): 244 s on 16 vCPUs (Intel Xeon).", "vdW-DF2 relaxation (197 atoms): 5,252 s on 16 vCPUs (Intel Xeon).", "vdW-DF2 single point (197 atoms): 451 s on 16 vCPUs (Intel Xeon)."]}